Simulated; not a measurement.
{"formula": "InGaP2", "space_group": "I-42d", "property": "point defect", "of": {"defect": "Ga on In's site"}, "method": {"name": "HSE06 supercell at one k-point, with the atoms held where r²SCAN left them after a search in PBEsol, and corrected for its size", "program": "VASP 6.6.1, with our DFT code for the band gap and the permittivities, and pydefect 0.10.1 for the correction", "known_error": "This sort of defect wasn't checked systematically, but donors' levels deeper than 0.1 eV were 0.3 eV from measured ones on average, and anion vacancies' 0.5 eV."}, "notes": ["Charges from +2 to −2 were calculated, in a supercell of 48 atoms whose images lie 10.6 Å apart. There, at one mean-value k-point, away from Γ, VASP relaxed 16 defect structures with PBEsol, and then, with r²SCAN, the best at each charge that the defect held. A relaxation stops, often at its first step in the second functional, once it is predicted to gain under 4 meV more in the first or 8 meV in the second, and that gain is counted. One that runs out of steps may have up to 50 meV left. The size correction (after Kumagai and Oba) uses a static permittivity of 12.1 to 12.2 by axis.", "VASP then ran HSE06 on one of the defect's structures and on the perfect cell, with the atoms held. Those are the states that were stable in r²SCAN or might become so, and the hybrid hasn't tested any other charge. The valence-band top is the perfect cell's highest level, moved by r²SCAN's step from its k-point to the true top, and the gap of 2.0 eV is HSE06's by our DFT code.", "An electron that might trap itself beside it wasn't sought. Only the nearest neighbours are listed, so longer bonds may be left out.", "The remaining notes are on the crystal's structure and ground state.", "The gap in r²SCAN is typically 20 to 30% too narrow, by our tests."], "caution": "The crystal's structure or ground state is in some doubt; see the notes after the results.", "values": {"host_band_gap_eV": 1.97, "stable_charges": [0], "transition_levels": []}, "structure": {"cell": {"a": 5.69, "c": 11.279}, "sites": [["In", "4a", 0, 0, 0], ["Ga", "4b", 0, 0, 0.5], ["P", "8d", 0.2771, 0.25, 0.125]], "relaxed_in": "r²SCAN", "starting_structure": "a calculated one from the Alexandria database"}, "ground_state": {"method": "r²SCAN", "program": "our DFT code", "energy_above_hull_meV_per_atom": 12, "magnetic_order": "none"}, "notes_on_the_results": {"notes": ["The defect is neutral at every Fermi level, with no level found in the gap. No positive state was found to be stable in the gap. No negative state was found to be stable in the gap.", "Counting from the valence-band top, the study from r²SCAN's energies, in the same gap, has no level in the gap.", "At a charge of 0, it has 4 P at 2.40 Å, where In had 4 P at 2.55 Å.", "The remaining notes are on the crystal's structure and ground state.", "Learned potentials relaxed some other structures of this formula and put them higher, and DFT didn't calculate them, so one may still be lower."]}, "run_times": {"this_property": ["Our DFT code, r²SCAN single point (8 atoms, 75 k-points): 7 s on 4 vCPUs (AMD EPYC).", "Our DFT code, HSE06 single point with band energies (8 atoms, 75 k-points, bands at 3 k-points): 41 s on 16 vCPUs (Intel Xeon).", "Our DFT code, r²SCAN single point with band energies (8 atoms, 5×5×5 k-mesh, bands at 4 k-points): 5 s on 4 vCPUs (AMD EPYC).", "Our DFT code, r²SCAN DFPT Γ-point phonons, permittivity and Born charges with their ground state (8 atoms, 75 k-points, 8×8×8 k-mesh for the density and further k-points of its own for the field's response): 34 s on 16 vCPUs (AMD EPYC).", "pydefect, finite-size charge corrections, 15 runs: 2 s each on 4 vCPUs (Intel Xeon), summing to 30 s.", "Its runs, timed or not, include those on the perfect crystal, and the semilocal search for the defect's structures."]}}